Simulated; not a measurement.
{"material": "TiPdGe on Si(001)", "family": "metallic compounds on silicon and germanium", "design": {"semiconductor": "Si", "face": "(001)", "contact": "TiPdGe"}, "name": "TiPdGe on Si(001)", "semiconductor": "Si", "semiconductor_face": "(001)", "contact": "TiPdGe", "contact_structure": "relaxed from COD 8102974", "contact_space_group": "P-62m", "spin": "none, so any magnetic order is left out", "terminating_element": null, "segregated_element": null, "method": "Periodic cells of alternating semiconductor and contact, each with two interfaces and its own orientation of the contact, which takes the strain. The learned potential PET-MAD chose each cell's endings and arrangement. Our DFT code then relaxed all but the semiconductor's middle in r²SCAN (PAW, 480 eV). A barrier joins r²SCAN's Fermi level to the bulk's HSE06 band edges through the electrostatic potential in that middle, with spin–orbit coupling in the valence edge. It and the interface energy are means of the cell's two interfaces. The interface energy is against the bulk semiconductor and the strained contact, whose strain energy is the learned potential's, at the chemical potentials given, which are in the middle of any range that is left free, and against the pure element for any added atoms. That with no reservoir has each cell at the potentials that favour it least, of those that the two crystals allow. A relaxation has settled once its forces are under 0.12 eV/Å and the next step promises under 0.03 eV, or once they are under 0.35 eV/Å and two steps have gained under 0.03 eV.", "check_against_measurements": {"summary": "This method failed its comparison with measurements on such contacts. Against published barriers of 12 compound contacts on Si and Ge, half of them sputtered nitrides and most with one reading, it was 0.30 eV off (root mean square). The difference between two contacts was 0.36 eV off, which is worse than the 0.26 eV of predicting none, and had the right sign in only 7 of 18 pairs that differ by 0.2 eV or more. Three of the nitrides, including the worst miss, had an amorphous layer at the interface, which the calculation lacks, but it fails without them too. SiGe and interface energies are unchecked. So these values are this method's, and aren't known to be a real contact's.", "properties": {}}, "notes": ["with one cell, the barrier is that of the arrangement found, and another search could give a different one", "every interface is clean and at 0 K; the search lets the outer 3 to 4 Å of each crystal mix, which for a reactive metal can take up most or all of the contact, as that may be only 11 Å thick", "the search is short and can miss the lowest arrangement, and the barriers have no image lowering or band bending", "the k-mesh is shifted to leave out the zone's centre, so states at a band's very edge aren't sampled; a negative barrier means that the Fermi level lies in the band, and its size is rough", "VASP supplied the band edges' small steps from the k-mesh to the true extrema, and the spin–orbit shift"], "electron_barrier_eV": 0.26, "hole_barrier_eV": 0.86, "hse06_band_gap_eV": 1.12, "interface_energy_J_per_m2": 0.47, "interface_energy_with_no_reservoir_J_per_m2": 1.12, "values_are": "means over the cells", "cells_without_a_result": 0, "barrier_standard_error_eV": 0.14, "barrier_standard_error_is": "from the 0.14 eV by which such a contact's cells usually scatter", "chemical_potentials_against_the_elements_eV": {"Si": 0.0, "Ti": -0.71, "Pd": -0.71, "Ge": -0.71}, "cells": [{"contact_face": "(11-20)", "contact_strains_percent": [3.6, 1.0], "area_angstrom2": 88.8, "formula": "Ge18Pd24Si101Ti26", "electron_barrier_eV": 0.26, "hole_barrier_eV": 0.86, "interface_energy_J_per_m2": 0.47, "rough_electron_barriers_at_the_semiconductors_upper_and_lower_faces_from_the_field_in_its_middle_eV": [0.17, 0.34], "depth_of_the_deepest_atom_whose_bonding_differs_from_the_bulks_angstrom": 4.1, "k_mesh": [4, 2, 1], "largest_force_eV_per_angstrom": 0.114, "relaxation_settled": true, "thickest_mixed_layer_angstrom": 0.6, "contact_atoms": 68, "contact_atoms_over_3.6_angstrom_from_the_semiconductors": 37, "structure_from_the_learned_potential": {"lattice_angstrom": [[7.693, 0.0, 0.0], [0.0, 11.539, 0.0], [3.844, -0.022, 34.502]], "species": ["Pd", "Pd", "Pd", "Pd", "Ge", "Ge", "Ge", "Ge", "Ge", "Ge", "Ti", "Ti", "Ti", "Ti", "Ti", "Ti", "Pd", "Pd", "Pd", "Pd", "Pd", "Pd", "Si", "Si", "Si", "Si", "Si", "Si", "Ti", "Ti", "Si", "Si", "Si", "Si", "Si", "Si", "Si", "Si", "Si", "Si", "Si", "Si", "Si", "Si", "Si", "Si", "Si", "Si", "Si", "Si", "Si", "Si", "Si", "Si", "Si", "Si", "Si", "Si", "Si", "Si", "Si", "Si", "Si", "Si", "Si", "Si", "Si", "Si", "Si", "Si", "Si", "Si", "Si", "Si", "Si", "Si", "Si", "Si", "Si", "Si", "Si", "Si", "Si", "Si", "Si", "Si", "Si", "Si", "Si", "Si", "Si", "Si", "Si", "Si", "Si", "Si", "Si", "Si", "Si", "Si", "Si", "Si", "Si", "Si", "Si", "Si", "Si", "Si", "Si", "Si", "Si", "Si", "Si", "Si", "Si", "Si", "Si", "Si", "Si", "Si", "Si", "Si", "Si", "Si", "Ti", "Ti", "Pd", "Pd", "Si", "Ti", "Ti", "Ti", "Ti", "Pd", "Pd", "Pd", "Pd", "Ge", "Ge", "Ge", "Ge", "Ge", "Ge", "Ti", "Ti", "Ti", "Ti", "Ti", "Ti", "Pd", "Pd", "Pd", "Pd", "Pd", "Pd", "Ge", "Ge", "Ge", "Ge", "Ge", "Ge", "Ti", "Ti", "Ti", "Ti", "Ti", "Ti", "Pd", "Pd"], "cartesian_positions_angstrom": [[0.043, 6.238, -14.5], [7.644, 9.162, -14.5], [3.8, 6.238, -14.5], [3.884, 9.166, -14.501], [3.831, 3.858, -13.791], [3.869, 11.546, -13.793], [7.677, 11.541, -13.796], [0.023, 3.862, -13.796], [5.766, 7.542, -13.631], [1.923, 7.86, -13.63], [5.783, 1.947, -13.36], [1.916, 1.918, -13.354], [1.932, 5.356, -12.525], [5.767, 10.047, -12.522], [1.922, 10.422, -12.301], [5.776, 4.979, -12.297], [7.69, 7.702, -11.934], [3.845, 7.698, -11.924], [3.472, 3.364, -11.349], [4.216, 0.496, -11.348], [7.312, 0.488, -11.35], [0.37, 3.379, -11.348], [5.711, 2.462, -10.857], [1.98, 1.402, -10.853], [7.649, 9.73, -10.449], [0.048, 5.676, -10.45], [3.813, 5.646, -10.432], [3.882, 9.753, -10.432], [1.925, 7.707, -10.256], [5.767, 7.688, -10.257], [5.788, 5.635, -8.917], [1.916, 9.757, -8.916], [1.925, 5.655, -8.887], [5.775, 9.738, -8.887], [6.486, 1.95, -8.736], [1.21, 1.901, -8.732], [5.77, 7.683, -7.538], [1.928, 7.707, -7.537], [5.784, 0.064, -7.486], [1.912, 3.789, -7.487], [5.847, 3.818, -7.444], [1.851, 0.034, -7.442], [3.83, 0.017, -6.148], [3.866, 3.83, -6.15], [3.848, 7.693, -6.161], [-0.036, -0.036, -6.071], [0.038, 3.883, -6.07], [0.002, 7.693, -6.166], [3.846, 1.923, -4.76], [3.846, 5.77, -4.76], [3.846, 9.616, -4.76], [0.0, 1.923, -4.76], [0.0, 5.77, -4.76], [0.0, 9.616, -4.76], [5.77, 9.616, -3.4], [5.77, 1.923, -3.4], [5.77, 5.77, -3.4], [1.923, 9.616, -3.4], [1.923, 1.923, -3.4], [1.923, 5.77, -3.4], [5.77, 11.539, -2.04], [5.77, 3.846, -2.04], [5.77, 7.693, -2.04], [1.923, 11.539, -2.04], [1.923, 3.846, -2.04], [1.923, 7.693, -2.04], [0.0, 7.693, -0.68], [0.0, 0.0, -0.68], [0.0, 3.846, -0.68], [3.846, 7.693, -0.68], [3.846, 0.0, -0.68], [3.846, 3.846, -0.68], [0.0, 9.616, 0.68], [0.0, 1.923, 0.68], [0.0, 5.77, 0.68], [3.846, 9.616, 0.68], [3.846, 1.923, 0.68], [3.846, 5.77, 0.68], [1.923, 5.77, 2.04], [1.923, 9.616, 2.04], [1.923, 1.923, 2.04], [5.77, 5.77, 2.04], [5.77, 9.616, 2.04], [5.77, 1.923, 2.04], [1.923, 7.693, 3.4], [1.923, 11.539, 3.4], [1.923, 3.846, 3.4], [5.77, 7.693, 3.4], [5.77, 11.539, 3.4], [5.77, 3.846, 3.4], [3.846, 3.846, 4.76], [3.846, 7.693, 4.76], [3.846, 0.0, 4.76], [0.0, 3.846, 4.76], [0.0, 7.693, 4.76], [0.0, 0.0, 4.76], [3.839, 5.746, 6.115], [3.837, 9.639, 6.114], [3.845, 1.923, 6.146], [7.696, 5.746, 6.115], [7.695, 9.639, 6.114], [7.695, 1.923, 6.146], [5.767, 5.676, 7.456], [5.765, 9.7, 7.451], [1.922, 5.661, 7.484], [1.919, 9.718, 7.482], [5.77, 1.917, 7.514], [1.923, 1.916, 7.52], [1.92, 7.69, 8.631], [5.767, 7.689, 8.623], [5.768, 3.814, 8.911], [5.768, 0.018, 8.908], [1.922, 0.047, 8.955], [1.923, 3.786, 8.953], [3.844, 7.685, 9.908], [7.688, 7.687, 9.909], [3.872, 0.174, 10.338], [7.666, 3.655, 10.337], [7.661, 0.175, 10.336], [3.87, 3.651, 10.341], [3.855, 5.837, 11.328], [7.683, 5.838, 11.328], [3.856, 9.53, 11.328], [7.687, 9.533, 11.33], [5.767, 7.682, 11.816], [1.921, 7.683, 11.814], [7.236, 1.912, 11.974], [4.289, 1.91, 11.984], [1.915, 1.919, 12.155], [5.766, 4.365, 12.417], [5.768, 10.999, 12.422], [1.917, 4.356, 12.463], [1.924, 11.02, 12.459], [3.857, 6.151, 13.642], [3.85, 9.209, 13.641], [7.67, 6.152, 13.642], [7.674, 9.21, 13.642], [3.875, 3.738, 14.252], [7.659, 3.738, 14.253], [7.662, 0.085, 14.253], [3.875, 0.083, 14.255], [1.916, 7.672, 14.43], [5.763, 7.688, 14.451], [5.769, 1.913, 14.706], [1.922, 1.906, 14.74], [1.922, 10.116, 15.682], [5.769, 10.124, 15.718], [1.922, 5.228, 15.693], [5.768, 5.257, 15.712], [3.832, 7.681, 16.047], [7.693, 7.681, 16.047], [3.85, 3.422, 16.699], [7.681, 3.423, 16.699], [3.833, 0.399, 16.701], [7.698, 0.399, 16.7], [3.843, 5.76, 17.583], [7.698, 5.762, 17.583], [3.844, 9.602, 17.584], [7.697, 9.602, 17.584], [1.919, 1.938, 17.46], [5.767, 1.883, 17.445], [1.924, 7.707, 18.145], [5.768, 7.654, 18.143], [1.921, 4.353, 18.862], [5.772, 4.279, 18.834], [1.922, 11.082, 18.835], [5.771, 11.005, 18.863], [3.847, 1.909, 19.133], [7.684, 1.91, 19.136]]}, "structure_relaxed_in_r2scan": {"lattice_angstrom": [[7.693, 0.0, 0.0], [0.0, 11.539, 0.0], [3.848, -0.017, 34.497]], "species": ["Pd", "Pd", "Pd", "Pd", "Ge", "Ge", "Ge", "Ge", "Ge", "Ge", "Ti", "Ti", "Ti", "Ti", "Ti", "Ti", "Pd", "Pd", "Pd", "Pd", "Pd", "Pd", "Si", "Si", "Si", "Si", "Si", "Si", "Ti", "Ti", "Si", "Si", "Si", "Si", "Si", "Si", "Si", "Si", "Si", "Si", "Si", "Si", "Si", "Si", "Si", "Si", "Si", "Si", "Si", "Si", "Si", "Si", "Si", "Si", "Si", "Si", "Si", "Si", "Si", "Si", "Si", "Si", "Si", "Si", "Si", "Si", "Si", "Si", "Si", "Si", "Si", "Si", "Si", "Si", "Si", "Si", "Si", "Si", "Si", "Si", "Si", "Si", "Si", "Si", "Si", "Si", "Si", "Si", "Si", "Si", "Si", "Si", "Si", "Si", "Si", "Si", "Si", "Si", "Si", "Si", "Si", "Si", "Si", "Si", "Si", "Si", "Si", "Si", "Si", "Si", "Si", "Si", "Si", "Si", "Si", "Si", "Si", "Si", "Si", "Si", "Si", "Si", "Si", "Si", "Ti", "Ti", "Pd", "Pd", "Si", "Ti", "Ti", "Ti", "Ti", "Pd", "Pd", "Pd", "Pd", "Ge", "Ge", "Ge", "Ge", "Ge", "Ge", "Ti", "Ti", "Ti", "Ti", "Ti", "Ti", "Pd", "Pd", "Pd", "Pd", "Pd", "Pd", "Ge", "Ge", "Ge", "Ge", "Ge", "Ge", "Ti", "Ti", "Ti", "Ti", "Ti", "Ti", "Pd", "Pd"], "cartesian_positions_angstrom": [[0.038, 6.222, -14.518], [7.655, 9.173, -14.517], [3.809, 6.224, -14.521], [3.88, 9.171, -14.52], [3.837, 3.863, -13.756], [3.854, 11.533, -13.755], [7.676, 11.537, -13.753], [0.014, 3.859, -13.754], [5.769, 7.554, -13.654], [1.922, 7.841, -13.653], [5.782, 1.924, -13.332], [1.908, 1.933, -13.348], [1.928, 5.349, -12.499], [5.762, 10.045, -12.502], [1.915, 10.369, -12.266], [5.775, 5.029, -12.266], [7.691, 7.698, -11.965], [3.846, 7.698, -11.967], [3.462, 3.35, -11.29], [4.228, 0.502, -11.286], [7.31, 0.48, -11.271], [0.378, 3.372, -11.274], [5.694, 2.476, -10.868], [1.994, 1.379, -10.879], [7.639, 9.7, -10.45], [0.053, 5.692, -10.451], [3.806, 5.666, -10.447], [3.885, 9.726, -10.446], [1.933, 7.68, -10.275], [5.758, 7.706, -10.275], [5.779, 5.671, -8.896], [1.912, 9.716, -8.897], [1.928, 5.692, -8.836], [5.763, 9.696, -8.838], [6.491, 1.941, -8.747], [1.2, 1.908, -8.751], [5.766, 7.688, -7.492], [1.926, 7.699, -7.491], [5.778, 0.062, -7.495], [1.914, 3.785, -7.496], [5.833, 3.814, -7.463], [1.859, 0.035, -7.466], [3.829, 0.012, -6.151], [3.862, 3.835, -6.151], [3.846, 7.693, -6.142], [-0.029, -0.036, -6.088], [0.03, 3.884, -6.087], [-0.001, 7.693, -6.148], [3.846, 1.923, -4.76], [3.846, 5.77, -4.76], [3.846, 9.616, -4.76], [0.0, 1.923, -4.76], [0.0, 5.77, -4.76], [0.0, 9.616, -4.76], [5.77, 9.616, -3.4], [5.77, 1.923, -3.4], [5.77, 5.77, -3.4], [1.923, 9.616, -3.4], [1.923, 1.923, -3.4], [1.923, 5.77, -3.4], [5.77, 11.539, -2.04], [5.77, 3.846, -2.04], [5.77, 7.693, -2.04], [1.923, 11.539, -2.04], [1.923, 3.846, -2.04], [1.923, 7.693, -2.04], [0.0, 7.693, -0.68], [0.0, 0.0, -0.68], [0.0, 3.846, -0.68], [3.846, 7.693, -0.68], [3.846, 0.0, -0.68], [3.846, 3.846, -0.68], [0.0, 9.616, 0.68], [0.0, 1.923, 0.68], [0.0, 5.77, 0.68], [3.846, 9.616, 0.68], [3.846, 1.923, 0.68], [3.846, 5.77, 0.68], [1.923, 5.77, 2.04], [1.923, 9.616, 2.04], [1.923, 1.923, 2.04], [5.77, 5.77, 2.04], [5.77, 9.616, 2.04], [5.77, 1.923, 2.04], [1.923, 7.693, 3.4], [1.923, 11.539, 3.4], [1.923, 3.846, 3.4], [5.77, 7.693, 3.4], [5.77, 11.539, 3.4], [5.77, 3.846, 3.4], [3.846, 3.846, 4.76], [3.846, 7.693, 4.76], [3.846, 0.0, 4.76], [0.0, 3.846, 4.76], [0.0, 7.693, 4.76], [0.0, 0.0, 4.76], [3.846, 5.746, 6.118], [3.846, 9.639, 6.118], [3.857, 1.923, 6.14], [7.695, 5.746, 6.118], [7.695, 9.639, 6.118], [7.684, 1.923, 6.14], [5.77, 5.672, 7.473], [5.771, 9.71, 7.475], [1.924, 5.661, 7.477], [1.924, 9.719, 7.477], [5.771, 1.92, 7.537], [1.924, 1.92, 7.49], [1.924, 7.69, 8.632], [5.771, 7.69, 8.638], [5.771, 3.813, 8.951], [5.772, 0.028, 8.955], [1.925, 0.059, 8.934], [1.924, 3.78, 8.935], [3.843, 7.687, 9.91], [7.697, 7.688, 9.911], [3.838, 0.188, 10.358], [7.702, 3.648, 10.356], [7.705, 0.188, 10.359], [3.84, 3.649, 10.355], [3.841, 5.84, 11.34], [7.7, 5.841, 11.341], [3.841, 9.533, 11.342], [7.7, 9.533, 11.342], [5.77, 7.686, 11.749], [1.924, 7.686, 11.767], [7.22, 1.919, 12.02], [4.316, 1.921, 12.019], [1.922, 1.91, 12.028], [5.77, 4.368, 12.401], [5.77, 11.006, 12.401], [1.923, 4.334, 12.52], [1.923, 11.029, 12.531], [3.868, 6.158, 13.638], [3.871, 9.209, 13.639], [7.672, 6.158, 13.638], [7.667, 9.209, 13.639], [3.876, 3.746, 14.264], [7.663, 3.747, 14.266], [7.663, 0.08, 14.27], [3.877, 0.081, 14.268], [1.923, 7.687, 14.41], [5.77, 7.679, 14.424], [5.77, 1.915, 14.768], [1.923, 1.912, 14.596], [1.924, 10.117, 15.699], [5.769, 10.123, 15.674], [1.924, 5.248, 15.685], [5.769, 5.242, 15.683], [3.841, 7.682, 16.046], [7.699, 7.682, 16.046], [3.854, 3.41, 16.706], [7.69, 3.409, 16.708], [3.854, 0.413, 16.71], [7.682, 0.414, 16.712], [3.842, 5.751, 17.562], [7.7, 5.75, 17.56], [3.85, 9.611, 17.564], [7.687, 9.612, 17.562], [1.922, 1.92, 17.434], [5.772, 1.901, 17.509], [1.924, 7.702, 18.146], [5.769, 7.663, 18.142], [1.925, 4.318, 18.871], [5.771, 4.294, 18.852], [1.922, 11.075, 18.856], [5.768, 11.037, 18.87], [3.826, 1.911, 19.151], [7.714, 1.911, 19.16]]}}], "notes_on_the_results": {"notes": ["the search could add or remove atoms at the chemical potentials given, as if from a reservoir, and the interface energy includes what that gained; had the two crystals been their only source, with pure elements left over, the same cells would give 1.12 J/m², or less if those elements reacted in turn"]}, "run_times": ["structure search with the learned potential PET-MAD (169 atoms): 855 s on 16 vCPUs (AMD EPYC).", "r²SCAN relaxation in our DFT code (169 atoms): 160 s on 16 vCPUs (AMD EPYC).", "r²SCAN single point in our DFT code (169 atoms): 446 s on 16 vCPUs (AMD EPYC)."]}